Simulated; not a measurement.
{"formula": "Zr5Pt3", "space_group": "P6_3/mcm", "property": "surface energy and work function", "of": {"face": "(0 0 0 1)", "terminations": ["Zr3Pt3, with 2 Zr at 1.34 Å beneath it as cut", "2 Zr, with Zr3Pt3 at 1.34 Å beneath it as cut"]}, "method": {"name": "r²SCAN on a slab", "program": "dft", "known_error": "In our r²SCAN tests, work functions were 0.2 eV too low on average and up to 0.7 (37 faces of 16 crystals), and five elements' mean surface energies within 21% of measurement; compounds' are untested."}, "notes": ["The surface stress is rough: in our test on one face of a metal, it went from 0.8 to 1.9 N/m with the mesh and the thickness.", "The cut breaks 23.6 Zr–Zr (2.69 to 3.45 Å), 20.2 Zr–Pt (2.87 to 2.96 Å) and 5.1 Pt–Pt (3.19 Å) bonds per nm², for the two new faces together.", "The slab's two sides differ, so its energy and stress are their means, and any pair of numbers is in the order of the terminations.", "The slab is bare and stoichiometric. A learned potential (PET-OMat) chose its cut and starting positions, from which r²SCAN relaxed it, with its middle held. A reconstruction may have been missed, and no other thickness was tried.", "The values leave out spin–orbit coupling."], "values": {"mean_surface_energy_J_per_m2": 1.66, "work_function_eV": [4.25, 3.13], "mean_tensile_surface_stress_averaged_over_directions_N_per_m": 1.9, "outer_atoms_move_out_from_slab_middle_A": [{"Zr": -0.12, "Pt": -0.22}, {"Zr": -0.02}]}, "structure": {"cell": {"a": 8.274, "c": 5.371}, "sites": [["Zr", "4d", "1/3", "2/3", 0], ["Zr", "6g", 0.2468, 0, 0.25], ["Pt", "6g", 0.6039, 0, 0.25]], "relaxed_in": "r²SCAN", "starting_structure": "a calculated one from the Materials Project", "slab": {"atoms": 32, "thickness_A": 10.7, "surface_cell": {"a": 8.27, "b": 8.27, "gamma": 120.0}}}, "ground_state": {"method": "r²SCAN", "program": "dft", "energy_above_hull_meV_per_atom": 16, "magnetic_order": "none"}, "notes_on_the_results": {"notes": ["Another cut of this face gives 1.66 J/m²."]}, "run_times": {"this_property": ["The learned potential PET-OMat, first guess at the structure, which DFT may not use (16 atoms): 7 s on 4 vCPUs (Intel Xeon).", "The learned potential PET-OMat, screening and relaxations of candidate slabs, 3 runs (at most 112 atoms): from 58 s (1 face) to 4.7 min (11 faces) on 16 vCPUs (AMD EPYC), summing to 7.8 min.", "r²SCAN relaxation in a fixed cell, 5 runs (cell with vacuum): from 44 s (32 atoms, 25 k-points, 6 steps) to 12 min (96 atoms, 15 k-points, 9 steps) on 16 vCPUs (AMD EPYC), summing to 18 min.", "r²SCAN single point, 10 runs: from 16 s (16 atoms, 637 k-points) to 4.9 min (96 atoms, 28 k-points, cell with vacuum) on 16 vCPUs (AMD EPYC), summing to 14 min.", "Together these used 11 vCPU-hours.", "These runs were for 5 cuts of its faces together."]}}